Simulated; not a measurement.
{"formula": "La2S3", "space_group": "Pnma", "property": "point defect", "of": {"defect": "Ca on La's site", "site": ["La", "4c", 0.145, 0.25, 0.2045]}, "method": {"name": "r²SCAN+rVV10 supercell at one k-point, searched from several starting structures in PBEsol, corrected for its size, and set against HSE06's band edges", "program": "VASP 6.6.1, with our DFT code for the band edges and the permittivity, and pydefect 0.10.1 for the correction", "known_error": "Twenty-four acceptors' levels were 0.26 eV from measured ones on average, and mostly too deep; formation energies were 0.5 eV off for Schottky and Frenkel pairs, nearly all in halides, and a like calculation of neutral oxygen vacancies was 0.8 eV off."}, "notes": ["This Ca has no valence electron left to give once the defect's charge is −1, so at +1 the further holes are on the host's atoms. Only the nearest neighbours are listed, so longer bonds may be left out.", "The remaining notes are on the crystal's structure and ground state.", "The gap in r²SCAN+rVV10 is typically 20 to 30% too narrow, by our tests."], "caution": "Some of these results are doubtful; see the notes after them.", "values": {"host_band_gap_eV": 1.73, "stable_charges": [1, -1], "further_charges_may_be_stable": true, "transition_levels": [{"charges": "+1/-1", "above_valence_band_eV": 0.37, "below_conduction_band_eV": 1.36}], "formation_energy_with_fermi_level_at_valence_band_top_eV": {"+1": 0.99, "-1": 1.73}, "formation_energy_with_fermi_level_in_mid_gap_eV": 0.87, "growth_for_these_energies": {"favours_the_defect": "most", "chemical_potentials_from_elements_at_0_K_eV": {"Ca": -4.56, "La": -5.72}, "in_equilibrium_with": ["solid CaS from the Materials Project", "solid LaS₂ from the Materials Project"]}}, "structure": {"cell": {"a": 7.587, "b": 4.15, "c": 15.844}, "sites": [["La", "4c", 0.145, 0.25, 0.2045], ["La", "4c", 0.2645, 0.25, 0.9558], ["S", "4c", 0.0103, 0.25, 0.3903], ["S", "4c", 0.1462, 0.25, 0.7802], ["S", "4c", 0.3714, 0.25, 0.567]], "relaxed_in": "r²SCAN+rVV10", "starting_structure": "a measured one from the Crystallography Open Database"}, "ground_state": {"method": "r²SCAN+rVV10", "program": "our DFT code", "energy_above_hull_meV_per_atom": 0, "magnetic_order": "none"}, "notes_on_the_results": {"notes": ["Charges from +1 to −1 were calculated, in a supercell of 80 atoms whose images lie 11.2 Å apart. There, at one mean-value k-point, away from Γ, VASP relaxed ten defect structures with PBEsol, and then, with r²SCAN+rVV10, the best at each charge that the defect held. A relaxation stops, often at its first step in the second functional, once it is predicted to gain under 4 meV more in the first or 8 meV in the second, and that gain is counted. One that runs out of steps may have up to 50 meV left. The size correction (after Kumagai and Oba) uses a static permittivity of 18 to 20 by axis. Of two sites it is on the one that is lowest at a charge of −1, by 0.06 eV in PBEsol. Its other charges were started only there, and on another site its levels may differ.", "Aligned by the mean electrostatic potential, HSE06's valence-band top lies 0.32 eV below r²SCAN+rVV10's, and its conduction-band bottom 0.12 eV above r²SCAN+rVV10's, whose gap is 1.29 eV with the supercell's settings. Unless it is said below, a deep level stays put while those edges move, so its depth changes by that edge's shift.", "The level (+1/−1) is where those two charges cross, but the charge 0 may be stable between them, since not every starting structure settled in the search for a distortion that traps its hole. The charge of +1 may not be stable at all, since the state at a charge of 0 may lie lower.", "At a charge of −1, it has 8 S at 2.84 to 3.20 Å, where La had 8 S at 2.87 to 3.15 Å. At a charge of +1, it has 8 S at 2.81 to 3.29 Å, where La had 8 S at 2.87 to 3.15 Å, and two S have formed a bond of 2.11 Å.", "Much of the conduction-band bottom lies on La, whose 4f levels r²SCAN+rVV10 misplaces, so the defect's levels are less sure than usual. Not every starting structure settled in the search for a distortion that traps a hole at a charge of −1, so a lower state at a charge of 0 may have been missed.", "These further numbers aren't settled. At a charge of 0 the search for a trapped hole found one that is bound by 0.26 eV, but its atoms hadn't come to rest. The distortion that traps the hole costs 0.70 eV, so that its light would peak at 0.77 eV. With a calculated band mass of 0.79 free-electron masses, a hydrogen-like model would bind the hole at a charge of 0 by roughly 0.031 eV.", "The remaining notes are on the crystal's structure and ground state.", "Learned potentials relaxed some other structures of this formula and put them higher, and DFT didn't calculate them, so one may still be lower."]}, "run_times": {"this_property": ["Our DFT code, r²SCAN single point, 2 runs (20 atoms): 29 s (24 k-points) and 52 s (80 k-points) on 4 vCPUs (AMD EPYC).", "Our DFT code, r²SCAN single point with band energies (20 atoms, 24 k-points, bands at 44 k-points): 15 s on 16 vCPUs (AMD EPYC).", "Our DFT code, r²SCAN single point with band energies (20 atoms, 24 k-points, bands at 4 k-points): 21 s on 4 vCPUs (AMD EPYC).", "Our DFT code, HSE06 single point with band energies (20 atoms, 30 k-points, bands at 1 k-point): 2.1 min on 32 vCPUs (AMD EPYC).", "Our DFT code, r²SCAN single point with band energies (20 atoms, 40 k-points, bands at 4 k-points): 22 s on 4 vCPUs (AMD EPYC).", "Our DFT code, r²SCAN DFPT Γ-point phonons, permittivity and Born charges with their ground state (20 atoms, 40 k-points, further k-points of its own for the field's response): 1.7 min on 16 vCPUs (AMD EPYC).", "pydefect, finite-size charge corrections, 17 runs: 2 to 7 s each on 4 vCPUs, summing to 59 s.", "Its runs, timed or not, include those on the perfect crystal, and any on an element, but not those behind its hull of competing phases."]}}